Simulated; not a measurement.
{"formula": "TlIrBr6", "space_group": "C2/m", "property": "spin–orbit splittings at the band edges", "method": {"name": "r²SCAN with spin–orbit coupling", "program": "dft", "known_error": "In our tests on 11 semiconductors with no atom heavier than tellurium, r²SCAN's split-off energies were typically 5% under the measured ones (in Carrier and Wei, arXiv:cond-mat/0403409), while its gaps are usually too narrow, and its spin splittings have had only one test against measurement (Sakano et al., arXiv:1205.3005)."}, "notes": ["The bands, and so the gap, were made self-consistent with spin–orbit coupling, with no atom moved.", "The crystal has an inversion, which with time reversal keeps every level twofold, so no band's spins are split.", "Coordinates of k are in the reciprocal axes of the conventional cell."], "caution": "The crystal's structure or ground state is in some doubt; see the notes after the results.", "structure": {"cell": {"a": 8.193, "b": 9.98, "c": 7.038, "beta": 112.67}, "sites": [["Tl", "2a", 0, 0, 0], ["Ir", "2c", 0, 0, 0.5], ["Br", "4i", 0.2649, 0, 0.4105], ["Br", "8j", 0.1264, 0.1726, 0.7711]], "relaxed_in": "r²SCAN+rVV10", "starting_structure": "a calculated one from the Alexandria database"}, "values": {"r²SCAN_gap_without_the_coupling_eV": 0.74, "r²SCAN_gap_with_the_coupling_eV": 0.73, "valence_top_at": "near k = (0.79, 0.01, −0.11)", "conduction_bottom_at": "near k = (0.85, 0.01, −0.51)", "valence_spin_splitting_meV": 0, "valence_spin_splitting_coefficient_α_eV_Å": 0, "conduction_spin_splitting_meV": 0, "conduction_spin_splitting_coefficient_α_eV_Å": 0}, "ground_state": {"method": "r²SCAN+rVV10", "program": "dft", "energy_above_hull_meV_per_atom": 53, "magnetic_order": "none"}, "notes_on_the_results": {"notes": ["Without the coupling, neither edge is a threefold level that lies clear of the other bands, so no split-off energy is given.", "The remaining notes are on the crystal's structure and ground state.", "In our tests on compounds of Rh, Ir, Pd, Pt or Au with oxygen or a halogen, so narrow a gap in r²SCAN+rVV10 was typically 45 to 65% narrower than HSE06's, which may itself be too wide."]}, "run_times": {"this_property": ["r²SCAN single point, 2 runs (8 atoms): 7 s (45 k-points) and 11 s (160 k-points) on 4 vCPUs (AMD EPYC).", "r²SCAN single point with band energies (8 atoms, 100 k-points, bands at 151 k-points): 6 s on 16 vCPUs (Intel Xeon).", "r²SCAN single point with band energies, 2 runs (8 atoms, 100 k-points): 8 s (bands at 10 k-points) and 11 s (bands at 31 k-points) on 4 vCPUs (AMD EPYC).", "r²SCAN+SOC single point with band energies (8 atoms, 64 k-points, with a search for the band edges over many further k-points): 16 s on 16 vCPUs (Intel Xeon).", "Together these used 8.3 vCPU-minutes."]}}